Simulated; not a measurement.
{"formula": "Sc2TiO5", "space_group": "Pnma", "property": "band gap", "method": {"name": "HSE06, without phonons or spin–orbit coupling, but for the values that name the coupling", "program": "dft"}, "notes": ["HSE06's band edges were sought on its k-mesh, at points where the ground state's bands lie at or near their edges, and where its own levels pointed to a narrower gap. So a place that symmetry doesn't fix is usually taken from those bands, and is only rough.", "Coordinates of k are in the reciprocal axes of the conventional cell."], "caution": "The crystal's structure or ground state is in some doubt; see the notes after the results.", "structure": {"cell": {"a": 7.02, "b": 3.515, "c": 14.432}, "sites": [["Sc", "4c", 0.0715, 0.25, 0.0968], ["Sc", "4c", 0.1484, 0.25, 0.7264], ["Ti", "4c", 0.1278, 0.25, 0.4285], ["O", "4c", 0.2879, 0.25, 0.3284], ["O", "4c", 0.353, 0.25, 0.5063], ["O", "4c", 0.3706, 0.25, 0.1486], ["O", "4c", 0.4232, 0.25, 0.6855], ["O", "4c", 0.4394, 0.25, 0.9461]], "relaxed_in": "r²SCAN", "starting_structure": "a calculated one from the Alexandria database"}, "values": {"band_gap_eV": 4.87, "gap_type": "indirect", "valence_top_at": "Γ", "conduction_bottom_at": "zone-boundary point k = (0.5, 0, 0)", "least_direct_gap_eV": 4.91, "least_direct_gap_at": "near k = (0.42, 0, 0)", "band_gap_with_spin_orbit_eV": 4.87}, "ground_state": {"method": "r²SCAN", "program": "dft", "energy_above_hull_meV_per_atom": 32, "band_gap_eV": 3.65, "magnetic_order": "none"}, "notes_on_the_results": {"notes": ["Spin–orbit coupling doesn't change the gap in r²SCAN on this structure, and so is taken not to change HSE06's.", "The remaining notes are on the crystal's structure and ground state.", "The crystal lies 32 meV per atom above another structure of this formula, one from the Materials Project in space group Cmc2_1."], "on_the_method": {"known_error": "In our tests on 35 oxides of early transition metals to which it gave over 4 eV, HSE06's gap was always wider than the measured one, mostly an edge of absorption, by 1.0 eV on average."}}, "run_times": {"this_property": ["HSE06 single point with band energies (32 atoms, 24 k-points, bands at 6 k-points): 74 s on 16 vCPUs (AMD EPYC).", "r²SCAN+SOC single point with band energies (32 atoms, 30 k-points, with a search for the band edges over many further k-points): 58 s on 16 vCPUs (AMD EPYC).", "Together these used 35 vCPU-minutes.", "Of these, the runs added for a study of the band edges with spin–orbit coupling (methods run: r²SCAN+SOC) used 15 vCPU-minutes.", "A calculation may also rest on runs that weren't added for it."]}}